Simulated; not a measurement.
{"formula": "CoMn4O8", "space_group": "R-3m", "property": "Bader charges", "method": {"name": "r²SCAN+U (U = 2.3 eV on Co and 1.7 eV on Mn), with Bader's analysis of the density", "program": "our DFT code", "known_error": "In our tests on over 100 crystals, our DFT code's and VASP's mean charges of an element differed by 0.01 e in the median, and by about 0.3 e at most, in perchlorates, where our DFT code's match a calculation with all the electrons."}, "notes": ["Sites are numbered by element in the order of the structure's list, and are given only where an element's atoms differ by 0.05 e or more.", "A Bader charge is not an oxidation state: in a salt it's usually smaller, and in an alloy it also counts how the atoms share the space.", "Our own script averages the atoms' charges, and gives any maximum of the density on a bond between two like atoms of a non-metal or metalloid to those atoms.", "The remaining notes are on the crystal's structure and ground state.", "In our tests on oxides, the gap in r²SCAN with a U missed measured ones by 0.5 eV on average, and was about as often too wide as too narrow.", "r²SCAN+U can choose the wrong magnetic order, or give one to a crystal that really has none."], "values": {"mean_charges_e": {"Co": 1.42, "Mn": 1.88, "O": -1.12}, "charges_of_unlike_sites_e": {"Mn1": 1.59, "Mn2": 1.97, "O1": -1.02, "O2": -1.15}, "mean_basin_volumes_Å3": {"Co": 9.0, "Mn": 7.8, "O": 13.7}}, "structure": {"cell": {"a": 5.802, "c": 15.534}, "sites": [["Co", "3a", 0, 0, 0], ["Mn", "3b", 0, 0, 0.5], ["Mn", "9e", 0.5, 0, 0], ["O", "6c", 0, 0, 0.2708], ["O", "18h", 0.1535, 0.8465, 0.6013]], "relaxed_in": "r²SCAN+U (U = 2.3 eV on Co and 1.7 eV on Mn)", "starting_structure": "a calculated one from the Alexandria database"}, "ground_state": {"method": "r²SCAN+U", "program": "our DFT code", "energy_above_hull_meV_per_atom": 66, "magnetic_order": "ferrimagnetic"}, "run_times": {"this_property": ["Our DFT code, r²SCAN+U single point with Bader charges (13 atoms, 320 k-points, spin-polarised): 49 s on 4 vCPUs (AMD EPYC)."]}}